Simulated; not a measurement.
{"step": "C2H2* → 2 CH*", "face": "hexagonal MoSi₂(10-11)", "about": "Part of a network of reactions for the thermal atomic layer deposition of MoSi2 on itself. The slab was cut from the crystal at rev-vdW-DF2's lattice (a = 4.612, c = 6.600 Å), and is 6.8 Å thick, with its lowest 45% of atoms held and Si outermost. In rev-vdW-DF2 it had the lowest surface energy, by only 0.7%, of 24 endings of 6 low-index faces that aren't polar, each in its smallest cell, at chemical potentials midway between those of the film's equilibria with its two neighbouring solids. In rev-vdW-DF2's tests of this slab with Cl, CO and an adatom, a finer k-mesh than the energies' moved an energy of adsorption by up to 0.02 eV (1.5%), a wider cell (where the site was the same) by 0.02 eV (1.3%), and more held layers by 0.03 eV (2.0%), where the percentages are of those energies' mean size. The solid MoSi2 of a cycle's reactions is the usual form, against which this one's static energy is +0.028 eV an atom in rev-vdW-DF2. The film is taken to be this form of the crystal, though it may grow in another, or be amorphous.", "method": "Plane-wave PAW DFT in our DFT code. rev-vdW-DF2 made the structures and vibrations, from starts that learned potentials proposed, and r²SCAN+rVV10, optB88-vdW and RPBE are single points on those structures. optB88-vdW is close kin to rev-vdW-DF2, so their agreement shows little, and RPBE has no dispersion, so it binds large fragments too weakly. A star marks what is adsorbed. Each fragment is alone in its cell on a clean face, where a film that grows is crowded and rough. Energies are electronic, with no zero-point energy unless they say so. The slab is Mo18Si42, with its lowest 27 atoms held, in a cell of 1.07 nm² by 22.5 Å, with a dipole correction. Its k-mesh is 2×2 shifted for structures and 3×3 for energies, which are extrapolated from a Gaussian smearing of 0.2 eV. Each energy had a search for lower electronic states. rev-vdW-DF2's also tested for a magnet, and the other methods have spin only where it found one. Wavenumbers are with the slab held still, so by the reduced mass the stretch of a bond to one of its atoms is too low, by up to about half where that atom is much the lighter. Reactants and products are each at their lowest found, and apart, from runs that aren't among those timed here. Free molecules and solids were relaxed in rev-vdW-DF2 too, in cells and meshes of their own, and each method has one cutoff for them and the slab. Atoms count as bonded within 1.22 times the sum of their covalent radii plus 0.1 Å, and hollows of different stacking aren't told apart.", "search": "The learned potential PET-MAD began 18 scans and 40 guesses with the bonds half made, and refined the lowest, which it also tried at 24 other places. Another learned potential climbed from 32 copies of the lowest tops. DFT tried 4 of the lowest paths, and a lower one may exist. Moves between sites and conformers are taken to be faster than the step. One calculator jumped between all these structures, which is the likely cause of any warning on its trajectory's energy.", "known_errors": ["Against 15 barriers of small molecules on Ru, Rh, Ir and NiAl, derived from measurements (three are those of functionals that match molecular beams, one of them RPBE), the mean absolute error was 0.41 eV (46% of the mean size) in rev-vdW-DF2, 0.50 (55%) in r²SCAN+rVV10, 0.35 (39%) in optB88-vdW and 0.16 (18%) in RPBE. On average rev-vdW-DF2 put the 7 from the gas 0.56 eV (77%) too low, the 5 splittings on the surface 0.29 eV (31%) too low and the 3 recombinations 0.28 eV (22%) too high. In rev-vdW-DF2, 29 differences between them of over 0.2 eV (0.87 on average) were 58% off, and 86% had the right sign. So rev-vdW-DF2 missed our pass mark (0.2 eV and 25%, with differences under 50% off and 85% right in sign). RPBE met it. Trends between faces are barely tested. No measured case had a halogen, a precursor or a large ligand, or was on Mo or a silicide.", "A random 162 steps were searched again on PET-MAD alone, about three times as hard and from another seed. In rev-vdW-DF2 its top was over 0.1 eV lower (about 14% of a typical barrier) in 24, and that much higher in 11. Only 10 of the lower ones were converged saddles that lead to the products, and those were at most 0.5 eV lower.", "As a test of the program alone, VASP made r²SCAN+rVV10 single points on the same structures for 1099 steps of smaller fragments without spin. Its barriers differed from our DFT code's by a mean 0.004 eV (0.6% of their mean size), and by at most 0.03."], "outcome": "The top is a saddle that was converged on DFT's forces, with a negative curvature along its mode. DFT relaxations from its two sides gave the structures before and after it. Those could stop at 0.05 eV/Å, so either may be a shelf and no true minimum.", "top_above_the_reactants_eV": {"rev-vdW-DF2": 1.6, "r²SCAN+rVV10": 1.8, "optB88-vdW": 1.67, "RPBE": 1.66, "range": "0.20 eV, 12% of their mean size (0.20 eV without RPBE)"}, "top_above_the_free_molecule_eV": {"rev-vdW-DF2": -1.14, "r²SCAN+rVV10": -1.19, "optB88-vdW": -1.0, "RPBE": -0.41, "range": "0.78 eV, 83% of their mean size (0.19 eV without RPBE)", "signs": "agree"}, "reaction_energy_eV": {"rev-vdW-DF2": 0.19, "r²SCAN+rVV10": 0.05, "optB88-vdW": 0.26, "RPBE": 0.26, "range": "0.21 eV, 111% of their mean size (0.21 eV without RPBE)", "signs": "agree"}, "rates": {"about": "By transition-state theory, at kT/h over the highest in free energy of the top and the two sides, with no tunnelling, diffusion or count of equivalent paths. Where two fragments meet, a constant is per site, and is to be multiplied by both coverages. The adsorbate's atoms vibrate harmonically on a rigid slab, with imaginary modes and those under 50 cm⁻¹ raised to that, which understates the entropy of what is loosely bound.", "°C": [200, 300, 400], "forward": {"rev-vdW-DF2_zero_point_change_to_the_top_eV": -0.11, "rev-vdW-DF2_prefactor_over_the_top_at_300_°C_per_s": "1.3e+13", "log10_rate_constant_per_s": {"rev-vdW-DF2": [-2.9, 0.0, 2.0], "r²SCAN+rVV10": [-5.0, -1.7, 0.5], "optB88-vdW": [-3.6, -0.6, 1.5], "RPBE": [-3.5, -0.5, 1.6], "range": [2.1, 1.7, 1.5], "range_without_RPBE": [2.1, 1.7, 1.5]}}, "backward": {"rev-vdW-DF2_zero_point_change_to_the_top_eV": -0.03, "rev-vdW-DF2_prefactor_over_the_top_at_300_°C_per_s": "9.0e+12", "log10_rate_constant_per_s": {"rev-vdW-DF2": [-1.8, 0.8, 2.6], "r²SCAN+rVV10": [-5.3, -2.1, 0.2], "optB88-vdW": [-1.8, 0.8, 2.7], "RPBE": [-1.7, 0.9, 2.7], "range": [3.6, 3.0, 2.5], "range_without_RPBE": [3.5, 2.9, 2.5]}}, "from_the_gas": {"about": "Of an ideal gas that is trapped at every collision, and then either leaves or takes this step, on 15 sites a nm².", "collisions_per_site_and_s_at_10_Pa": [16000.0, 14000.0, 13000.0], "log10_chance_per_collision": {"rev-vdW-DF2": [0.0, 0.0, 0.0], "r²SCAN+rVV10": [0.0, 0.0, 0.0], "optB88-vdW": [0.0, 0.0, 0.0], "RPBE": [-0.2, -0.6, -1.0], "range": [0.2, 0.6, 1.0], "range_without_RPBE": [0.0, 0.0, 0.0]}}}, "in_rev-vdW-DF2": {"apart": {"C2H2*": "C to 1 Mo and 1 Si (×2)", "CH*": "C to 1 Mo and 3 Si"}, "along_the_path": {"before": {"eV_against_the_top_on_the_structures_mesh": -0.35, "parting_C1–C3_Å": 1.62, "bonded": "C to 1 Mo and 2 Si; C to 2 Mo and 2 Si"}, "top": {"eV_against_the_top_on_the_structures_mesh": 0.0, "parting_C1–C3_Å": 2.22, "bonded": "C to 1 Mo and 2 Si; C to 2 Mo and 1 Si"}, "after": {"eV_against_the_top_on_the_structures_mesh": -0.88, "parting_C1–C3_Å": 3.94, "bonded": "C to 1 Mo and 2 Si (×2)"}}, "at_the_top": {"bonds_to_the_slab_Å": {"C1–Si(s)": [1.87, 1.89], "C1–Mo(s)": [2.31], "C3–Mo(s)": [2.21, 2.21], "C3–Si(s)": [2.3]}, "own_bonds_Å": {"C1–H2": 1.1, "C3–H4": 1.1}, "bader_charge_e": -2.14, "bader_charges_e": {"C1": -1.57, "H2": 0.07, "C3": -0.72, "H4": 0.07}, "work_function_eV": {"clean": 5.07, "with_it": 4.78}, "d_band_centre_of_the_bonded_atoms_when_clean_eV": -0.16, "largest_move_of_a_slab_atom_Å": 0.21, "wavenumbers_cm-1": "315i 266 326 475 555 603 726 811 865 932 3026 3029", "structure_Å": "C1 0.00 0.00 0.53; H2 -0.13 -0.26 1.59; C3 1.92 1.02 0.06; H4 2.20 0.97 1.12; Mo(s) -1.41 -0.52 -1.22; Si(s) 0.99 -1.16 -0.58; Si(s) -0.25 1.80 0.07; Mo(s) 3.04 0.16 -1.64; Mo(s) 1.76 2.86 -1.14"}}, "notes": ["No barrier was sought between the gas and its adsorbed state."], "run_times": ["a search for a fragment's poses with the learned potential PET-MAD (64 atoms): 117 s on 16 vCPUs (Intel Xeon).", "a search for a step's saddles with the learned potential PET-MAD (64 atoms): 481 s on 16 vCPUs (AMD EPYC).", "rev-vdW-DF2 search for a saddle and its ends in our DFT code, with the learned potential PET-MAD choosing the steps, 2 runs (64 atoms): 568 to 683 s each on 16 vCPUs (AMD EPYC, Intel Xeon).", "rev-vdW-DF2 relaxation of a slab in our DFT code (60 atoms): 35 s on 16 vCPUs (Intel Xeon).", "rev-vdW-DF2 single point on a slab in our DFT code, with a search for lower electronic states, 3 runs (60 to 64 atoms): 17 to 202 s each on 16 vCPUs (AMD EPYC).", "r²SCAN+rVV10 single point on a slab in our DFT code, with a search for lower electronic states, 2 runs (60 to 64 atoms): 61 to 64 s each on 16 vCPUs (AMD EPYC).", "optB88-vdW single point on a slab in our DFT code, with a search for lower electronic states, 2 runs (60 to 64 atoms): 101 to 117 s each on 16 vCPUs (Intel Xeon).", "RPBE single point on a slab in our DFT code, with a search for lower electronic states, 2 runs (60 to 64 atoms): 33 to 34 s each on 16 vCPUs (Intel Xeon).", "searches for saddles and their ends with a learned potential, and not DFT (64 atoms): 15 s on one shared H100.", "rev-vdW-DF2 force constants of an adsorbate by finite differences in our DFT code (64 atoms): 405 s on 16 vCPUs (Intel Xeon)."]}